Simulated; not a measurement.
{"material": "amorphous Si₁₆Sb₁₂Te₄₉S₂₃", "family": "selector and phase-change alloys", "design": {"base": "Te", "second": "Si", "second_percent": 16, "third": "Sb", "third_percent": 12, "fourth": "S", "fourth_percent": 23}, "nominal_atomic_percent": {"S": 23.0, "Sb": 12.0, "Si": 16.0, "Te": 49.0}, "method": "One cell of this glass, which learned potentials quenched from the melt and DFT then relaxed. One cell's values scatter about the glass's. The melts were cooled under a load, which was chosen to bring six trial glasses near their measured densities. So fast a quench leaves more disorder than a real glass has, and the composition may really crystallise or unmix. The cells were relaxed in r²SCAN+rVV10 at one k-point, without spin, first by VASP and then more tightly by our DFT code, which moved this cell's atoms by up to 2.70 Å. The density, the neighbours, the spectrum and HSE06's levels are our DFT code's, of the cells as it left them. The moduli, the formation energy and any dielectric constant are VASP's, of the cells as VASP had left them. A cell counts as relaxed if no force is over 0.15 eV/Å. A learned potential proposes how the ions follow a strain or a field, and directions in which it slides are pinned. That can leave one cell's modulus a fifth too high. The moduli are Voigt's averages, an upper bound. Neighbours are counted within 0.4 Å of the sum of their covalent radii but not across four-membered rings, and their means are over the atoms. The mean bond length averages each kind of bond's median. The formation energy is from the elements' crystals and molecules, whose runs had their own cutoff and k-meshes, with no correction. The electrons' responses are plain r²SCAN's. The spectrum is our DFT code's, of independent electrons on a 2×2×2 mesh, with the empty bands raised by HSE06's shift. Tauc's line is fitted where α is 100,000 to 400,000 per cm. The index is at 1550 nm, from that spectrum alone. The index leaves out the defects' absorption, below the Tauc gap or under 0.25 eV in r²SCAN. From that cut up to the foot of the range of Tauc's fit, or to 0.2 eV above the cut if that is higher, ε₂ is capped by a curve of Tauc's form, (1 − cut/E)², which is scaled to meet the spectrum there, so that ε₂ falls to zero with no step. That shape is a choice. The cut, and the share of ε₂ that the cap keeps, are the whole glass's. A nearly gapless cell's index can be a fifth from the others'. In plain r²SCAN this cell's gap is 0.71 eV at Γ, but 0.52 eV on the spectrum's mesh, so a gap at Γ overstates its band gap.", "check_against_measurements": {"summary": "Against measurements on chalcogenide films and glasses, this method's mean error, and its root-mean-square error in a change, were: density 3% low and 4% (32 cases, and 1 with no value); Young's modulus 14% low and 20% (32 cases); index 7% high and 11% (18 cases); dielectric constant κ 4% high and 24% (8 cases, and 2 with no value); Tauc gap 22% low and 29% (27 cases). Over amorphous materials of all sorts, they were 1% high and 2% for 50 bond lengths, and 1% high and 13% for 53 coordination numbers. Between like materials the Tauc gap did no better than predicting no change. There were too few cases to judge dielectric constant κ. No formation energy or thermal conductivity was compared. The check didn't have the cap on the spectrum, or our DFT code's relaxation, spectra and levels, so the errors with those are untested.", "properties": {"density": {"bar": "met", "least_change_taken_as_resolved": "10%"}, "Young's modulus": {"bar": "missed, with an error in a change of 20%, against a bar of 13% and 44% for predicting no change", "least_change_taken_as_resolved": "22%"}, "refractive index": {"bar": "missed, with an error in a change of 11%, against a bar of 3.5% and 22% for predicting no change", "least_change_taken_as_resolved": "13%"}, "mean bond length": {"bar": "missed, with an error in a change of 2.7% among films, against a bar of 2% and 22% for predicting no change", "least_change_taken_as_resolved": "4%"}, "mean coordination number": {"bar": "missed, with an error in a change of 13% (15% among films), against a bar of 10% and 69% for predicting no change", "least_change_taken_as_resolved": "17%"}}, "failed": {"Tauc gap, between like materials": "an error in a change of 29%, against a bar of 9% and 24% for predicting no change"}}, "atoms_in_the_cell": {"S": 23, "Sb": 12, "Si": 16, "Te": 49}, "density_g_per_cm3": 4.39, "youngs_modulus_gpa": null, "mean_coordination": 2.48, "mean_bond_length_angstrom": 2.53, "formation_energy_ev_per_atom": -0.169, "refractive_index": 3.108, "tauc_gap_ev": 1.017, "bulk_modulus_gpa": null, "shear_modulus_gpa": null, "hse06_gap_between_levels_at_gamma_ev": 1.0, "failures": ["It gave no response to a field. As VASP had left it, its ε∞ was very uneven or far too large, as a level in the gap can make it, and is left out."], "structure_from_the_learned_potential": {"cubic_cell_side_angstrom": 14.878, "positions_angstrom": {"S": [[7.354, 2.826, 7.109], [0.484, 14.231, 8.369], [14.194, 12.75, 14.835], [12.686, 10.1, 13.745], [9.145, 12.773, 10.793], [10.96, 3.84, 14.328], [9.528, 0.586, 13.384], [14.782, 11.572, 5.977], [0.908, 9.454, 0.318], [2.106, 5.03, 7.419], [2.958, 12.335, 7.598], [10.607, 12.362, 14.724], [4.859, 3.609, 9.342], [4.439, 3.97, 1.101], [12.286, 8.51, 4.872], [0.114, 7.141, 2.901], [12.552, 13.315, 11.871], [13.46, 10.316, 2.423], [12.695, 5.315, 4.723], [3.74, 1.961, 6.799], [1.613, 14.49, 5.114], [9.001, 14.875, 6.017], [11.902, 0.679, 0.676]], "Sb": [[6.967, 12.082, 1.407], [2.964, 8.727, 9.865], [8.297, 5.559, 3.188], [8.908, 12.537, 7.075], [8.375, 10.335, 10.843], [6.021, 9.453, 7.774], [11.777, 3.969, 1.786], [13.312, 10.634, 8.043], [4.042, 6.437, 6.738], [0.049, 13.641, 3.436], [3.086, 1.45, 11.56], [7.494, 10.745, 3.915]], "Si": [[3.664, 2.222, 2.089], [14.049, 10.658, 0.393], [8.258, 0.955, 7.741], [5.327, 3.425, 14.095], [12.453, 12.233, 13.678], [1.171, 13.102, 6.658], [5.533, 2.088, 7.98], [11.253, 1.81, 13.822], [3.219, 0.719, 0.326], [11.176, 12.281, 10.499], [0.446, 9.215, 2.415], [2.987, 3.313, 8.302], [10.143, 14.394, 0.26], [1.778, 12.83, 9.326], [12.911, 7.036, 3.467], [11.54, 6.746, 5.902]], "Te": [[11.127, 3.877, 8.505], [5.69, 11.17, 9.966], [8.945, 9.792, 0.863], [0.338, 10.894, 10.137], [5.975, 4.296, 4.518], [2.939, 13.202, 0.989], [12.17, 6.687, 8.262], [12.829, 1.808, 11.836], [8.322, 2.983, 11.663], [1.187, 2.591, 9.863], [1.303, 1.432, 13.754], [9.404, 6.968, 12.007], [1.662, 3.013, 3.411], [11.253, 6.763, 1.578], [10.082, 11.316, 4.83], [14.647, 7.602, 12.211], [3.061, 13.439, 11.354], [11.585, 9.84, 10.519], [12.407, 14.241, 4.646], [5.427, 0.893, 13.952], [13.387, 2.509, 7.545], [5.902, 8.251, 3.989], [2.57, 8.783, 6.991], [6.197, 12.2, 5.943], [12.8, 2.042, 4.925], [9.988, 1.265, 9.497], [6.561, 7.891, 12.508], [8.526, 5.298, 10.093], [2.293, 10.25, 3.706], [5.499, 1.344, 3.584], [11.93, 13.13, 8.241], [4.747, 13.385, 3.123], [9.488, 3.039, 3.142], [8.561, 14.308, 2.15], [3.756, 5.854, 3.825], [6.982, 7.938, 0.453], [9.002, 6.489, 5.786], [0.019, 1.272, 2.046], [4.408, 9.334, 1.898], [3.347, 6.546, 14.411], [8.831, 9.335, 8.253], [12.896, 4.5, 11.437], [1.107, 6.596, 10.024], [7.648, 4.256, 14.138], [3.858, 4.66, 12.397], [5.358, 7.174, 9.552], [14.579, 5.241, 13.566], [6.242, 14.766, 8.893], [3.828, 8.881, 13.052]]}}, "structure_relaxed_by_dft": {"cubic_cell_side_angstrom": 14.988, "positions_angstrom": {"S": [[7.351, 2.592, 7.026], [0.217, 14.147, 8.58], [14.295, 13.06, 14.958], [12.987, 10.277, 13.882], [9.373, 12.502, 11.116], [10.662, 3.839, 14.203], [9.483, 0.529, 13.398], [14.65, 11.73, 5.945], [1.139, 9.939, 0.47], [2.057, 4.773, 7.494], [2.751, 12.519, 7.448], [10.771, 12.484, 14.814], [4.867, 3.405, 9.378], [3.958, 4.255, 1.105], [12.425, 8.533, 4.717], [0.196, 7.377, 2.724], [12.771, 13.324, 11.874], [13.58, 10.551, 2.424], [12.913, 5.334, 4.354], [3.781, 1.697, 6.862], [1.112, 14.873, 5.317], [9.143, 14.703, 6.293], [11.821, 0.796, 0.636]], "Sb": [[6.887, 12.259, 1.51], [2.921, 8.473, 10.161], [8.483, 5.952, 3.247], [8.829, 12.452, 7.391], [9.097, 9.972, 11.631], [6.31, 8.91, 8.131], [11.765, 4.15, 1.417], [13.381, 10.559, 7.936], [4.002, 6.21, 6.959], [14.798, 13.965, 3.433], [3.133, 1.091, 11.553], [7.302, 11.037, 4.15]], "Si": [[3.527, 2.411, 2.11], [14.269, 10.973, 0.437], [8.341, 0.873, 7.86], [4.944, 3.754, 14.237], [12.634, 12.39, 13.765], [0.869, 13.299, 6.712], [5.571, 1.92, 8.013], [11.15, 1.824, 13.825], [3.241, 0.857, 0.354], [11.381, 12.173, 10.622], [0.464, 9.502, 2.479], [3.01, 3.073, 8.34], [10.17, 14.502, 0.16], [1.663, 12.752, 9.283], [13.098, 7.152, 3.236], [11.874, 6.691, 5.719]], "Te": [[11.863, 4.05, 8.481], [5.364, 11.085, 9.619], [8.783, 10.079, 0.708], [0.331, 10.711, 9.989], [6.173, 4.566, 4.431], [3.106, 13.45, 1.04], [12.974, 6.615, 7.948], [12.908, 1.744, 11.984], [8.564, 3.015, 11.115], [1.22, 2.364, 9.94], [1.373, 1.323, 13.749], [9.779, 6.891, 12.374], [1.556, 3.03, 3.565], [11.424, 6.974, 1.331], [9.887, 11.083, 5.153], [0.044, 7.363, 12.864], [2.927, 13.215, 11.382], [11.972, 9.729, 10.647], [12.188, 14.338, 4.52], [5.464, 1.269, 14.169], [13.693, 2.321, 7.28], [5.832, 8.568, 4.113], [2.568, 8.59, 7.328], [6.099, 12.404, 6.204], [12.172, 2.011, 4.963], [10.184, 1.414, 9.495], [6.552, 7.278, 13.003], [9.003, 5.564, 10.101], [2.118, 10.533, 4.069], [5.541, 1.562, 3.423], [11.904, 12.998, 8.269], [4.627, 13.828, 3.364], [9.384, 3.366, 2.789], [8.601, 14.398, 2.107], [3.839, 6.004, 4.054], [6.801, 8.209, 0.728], [9.393, 6.348, 5.934], [14.92, 1.458, 2.033], [4.163, 9.782, 2.28], [3.649, 7.178, 13.62], [8.987, 9.101, 8.922], [13.099, 4.438, 11.64], [0.962, 6.435, 10.413], [7.252, 4.698, 14.056], [3.431, 4.718, 12.42], [5.336, 6.909, 9.899], [14.603, 4.909, 13.99], [6.402, 14.827, 9.145], [6.179, 10.442, 12.169]]}}, "structure_as_vasp_had_left_it": {"cubic_cell_side_angstrom": 14.945, "positions_angstrom": {"S": [[7.314, 2.811, 7.227], [0.389, 14.145, 8.451], [14.327, 12.874, 14.88], [12.847, 10.196, 13.793], [9.308, 12.786, 10.936], [10.934, 3.9, 14.425], [9.544, 0.656, 13.492], [14.788, 11.579, 5.962], [1.035, 9.618, 0.322], [1.919, 4.785, 7.274], [2.902, 12.336, 7.58], [10.759, 12.474, 14.748], [4.67, 3.549, 9.325], [4.362, 4.045, 1.101], [12.462, 8.553, 4.887], [0.263, 7.275, 2.909], [12.753, 13.362, 11.864], [13.602, 10.404, 2.398], [12.943, 5.366, 4.707], [3.741, 1.785, 6.802], [1.439, 14.594, 5.21], [9.071, 0.055, 6.127], [11.956, 0.751, 0.693]], "Sb": [[7.021, 12.119, 1.411], [2.872, 8.499, 9.716], [8.454, 5.728, 3.167], [8.942, 12.673, 7.199], [8.638, 10.318, 11.104], [5.959, 9.663, 8.171], [11.875, 4.03, 1.773], [13.326, 10.596, 7.963], [3.923, 6.183, 6.735], [14.923, 13.706, 3.448], [3.011, 1.353, 11.547], [7.43, 10.971, 4.068]], "Si": [[3.675, 2.248, 2.067], [14.205, 10.78, 0.373], [8.269, 0.975, 7.842], [5.213, 3.528, 14.133], [12.613, 12.332, 13.706], [1.087, 13.119, 6.691], [5.479, 2.038, 8.029], [11.264, 1.877, 13.923], [3.186, 0.758, 0.303], [11.328, 12.334, 10.555], [0.528, 9.349, 2.402], [2.858, 3.143, 8.226], [10.24, 14.492, 0.231], [1.743, 12.77, 9.331], [13.135, 7.109, 3.482], [11.753, 6.763, 5.9]], "Te": [[11.138, 3.747, 8.605], [5.816, 11.169, 10.537], [8.962, 9.963, 0.713], [0.311, 10.778, 10.056], [6.19, 4.374, 4.455], [3.044, 13.291, 0.946], [12.218, 6.713, 8.291], [12.849, 1.854, 11.94], [8.189, 3.133, 11.751], [1.06, 2.458, 9.841], [1.262, 1.423, 13.787], [9.695, 6.977, 11.999], [1.708, 2.992, 3.474], [11.445, 6.837, 1.597], [10.041, 11.301, 4.976], [14.854, 7.555, 12.273], [2.966, 13.391, 11.407], [11.697, 9.864, 10.557], [12.322, 14.283, 4.497], [5.366, 1.001, 13.944], [13.41, 2.386, 7.54], [6.05, 8.428, 4.08], [2.49, 8.556, 6.854], [6.198, 12.483, 6.034], [12.801, 1.995, 4.927], [9.964, 1.281, 9.647], [6.595, 7.775, 12.648], [8.589, 5.431, 10.13], [2.328, 10.481, 3.744], [5.588, 1.341, 3.465], [11.985, 13.142, 8.221], [4.677, 13.56, 3.225], [9.569, 3.157, 3.158], [8.629, 14.331, 2.129], [3.943, 5.875, 3.858], [7.039, 8.023, 0.501], [9.234, 6.506, 5.795], [0.101, 1.282, 2.049], [4.437, 9.525, 2.061], [3.244, 6.74, 14.386], [8.806, 9.473, 8.433], [12.783, 4.561, 11.448], [1.035, 6.409, 10.025], [7.58, 4.329, 14.189], [3.703, 4.778, 12.473], [5.509, 7.167, 9.561], [14.46, 5.227, 13.618], [6.26, 14.809, 9.004], [4.038, 8.946, 12.915]]}}, "notes_on_the_results": {"why_null": "Values of youngs_modulus_gpa, bulk_modulus_gpa and shear_modulus_gpa that aren't known to be sound are left out."}, "run_times": ["melt and quench on a learned NEP in LAMMPS, and an anneal on PET-MAD-S 1.6, 6 runs (100 atoms): 881 to 941 s each on 4 vCPUs (AMD EPYC).", "r²SCAN+rVV10 relaxation in our DFT code, 6 runs (100 atoms): 60 to 457 s each on 8 vCPUs (AMD EPYC).", "r²SCAN optical spectrum and HSE06 levels in our DFT code, 6 runs (100 atoms): 107 to 213 s each on 16 vCPUs (AMD EPYC, Intel Xeon)."]}